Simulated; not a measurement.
{"fragment": "Ti(CH3CH(CH3)O)(CH3C(CH3)O)", "formula": "TiC6H13O2", "face": "C54-TiSi₂(131)", "about": "Part of a network of reactions for the thermal atomic layer deposition of TiSi2 on itself. The slab was cut from the crystal at rev-vdW-DF2's lattice (a = 4.805, b = 8.267, c = 8.541 Å), and is 7.5 Å thick, with its lowest 50% of atoms held and Si and Ti outermost. In rev-vdW-DF2 its surface energy is 10% above that of the lowest face that was tried, (111), at chemical potentials midway between those of the film's equilibria with its two neighbouring solids. In rev-vdW-DF2's tests of this slab with Cl, CO and an adatom, a finer k-mesh than the energies' moved an energy of adsorption by up to 0.01 eV (0.8%), a wider cell (where the site was the same) by 0.008 eV (0.5%), and more held layers by 0.01 eV (0.7%), where the percentages are of those energies' mean size. By rev-vdW-DF2's static energies this ending would take up more Si even at the film's Si-poor limit, so a lone fragment here binds to a face that would probably be partly covered. The film is taken to be this form of the crystal, though it may grow in another, or be amorphous.", "method": "Plane-wave PAW DFT. rev-vdW-DF2 made the structures and vibrations, from starts that learned potentials proposed, and r²SCAN+rVV10, optB88-vdW and RPBE are single points on those structures. optB88-vdW is close kin to rev-vdW-DF2, so their agreement shows little, and RPBE has no dispersion, so it binds large fragments too weakly. A star marks what is adsorbed. Each fragment is alone in its cell on a clean face, where a film that grows is crowded and rough. Energies are electronic, with no zero-point energy unless they say so. The slab is Ti24Si48, with its lowest 36 atoms held, in a cell of 1.11 nm² by 25 Å, with a dipole correction. Its k-mesh is 2×2 shifted for structures and 3×3 shifted for energies, which are extrapolated from a Gaussian smearing of 0.2 eV. Each energy had a search for lower electronic states. rev-vdW-DF2's also tested for a magnet, and the other methods have spin only where it found one. Free molecules and solids were relaxed in rev-vdW-DF2 too, in cells and meshes of their own, and each method has one cutoff for them and the slab. Atoms count as bonded within 1.22 times the sum of their covalent radii plus 0.1 Å, and hollows of different stacking aren't told apart. Wavenumbers are with the slab held still, so by the reduced mass the stretch of a bond to one of its atoms is too low, by up to about half where that atom is much the lighter.", "search": "The learned potential PET-MAD relaxed 112 starts, which were made by docking it at random sites. It then tried 96 changes to the lowest. Another learned potential relaxed 144 more starts. DFT relaxed 5 of the proposed structures.", "known_errors": ["Against 9 binding energies of H, O and small molecules on Ru, Rh and Ir, derived from measurements, the mean absolute error was 0.33 eV (29% of the mean size) in rev-vdW-DF2, 0.49 (43%) in r²SCAN+rVV10, 0.33 (29%) in optB88-vdW and 0.29 (25%) in RPBE. In rev-vdW-DF2, all of them were too strong. RPBE's error is mostly that of NH₃ and two alkanes, which it binds too weakly or not at all. In rev-vdW-DF2, 7 differences between them of over 0.2 eV (0.61 on average) were 25% off, and 100% had the right sign. So rev-vdW-DF2 missed our pass mark (0.2 eV and 25%, with differences under 50% off and 85% right in sign). Trends between faces are barely tested. No measured case had a halogen, a precursor or a large ligand, or was on Mo or a compound.", "In all 26 whole reactions that were checked against tabulated enthalpies (of metal halides, carbonyls and RuO₄), all four methods put the way from the gaseous precursor to the film too far uphill, by a mean 1.6 to 1.9 eV a molecule (47% to 57% of the mean size). Their spread doesn't show this error, and how it's shared among the steps is unknown.", "A random 75 early fragments were searched again, about three times as hard and from another seed. In rev-vdW-DF2 that found a state over 0.1 eV lower (3% of a mean formation energy) in 6 of them, by at most 0.8 eV. The larger ones among them had had about 50 to 65 starts on PET-MAD, where later ones have 112."], "formation_energy_eV": {"reaction": "Ti(solid) + 6 CH4(g) + 2 H2O(g) → Ti(CH3CH(CH3)O)(CH3C(CH3)O)* + 7.5 H2(g)", "rev-vdW-DF2": -0.35, "r²SCAN+rVV10": -0.11, "optB88-vdW": -0.65, "RPBE": 2.18, "range": "2.83 eV, 344% of their mean size (0.54 eV without RPBE)", "signs": "differ, but only by RPBE's"}, "in_rev-vdW-DF2": {"bonded": "Ti to 3 Si and 2 Ti; O to 1 Ti (×2)", "bonds_to_the_slab_Å": {"Ti1–Si(s)": [2.59, 2.6, 2.78], "Ti1–Ti(s)": [2.87, 2.94], "O12–Ti(s)": [2.01], "O22–Ti(s)": [1.92]}, "own_bonds_Å": {"C2–C6": 1.52, "C6–C8": 1.52, "Ti1–O12": 1.98, "C6–O12": 1.46, "Ti1–C13": 2.62, "Ti1–C17": 2.07, "C13–C17": 1.51, "C17–C18": 1.5, "Ti1–O22": 2.05, "C17–O22": 1.41}, "bader_charge_e": -0.06, "bader_charges_e": {"Ti1": 1.5, "C2": 0.01, "C6": 0.46, "C8": 0.01, "O12": -1.16, "C13": -0.03, "C17": 0.21, "C18": 0.04, "O22": -1.15}, "work_function_eV": {"clean": 4.38, "with_it": 3.48}, "d_band_centre_of_the_bonded_atoms_when_clean_eV": 0.95, "largest_move_of_a_slab_atom_Å": 0.19, "wavenumbers_cm-1": "37 61 76 93 95 118 131 134 149 191 198 213 222 232 251 275 303 330 367 403 423 431 484 510 540 781 814 899 903 914 919 945 948 1039 1086 1120 1148 1151 1234 1312 1314 1348 1353 1364 1366 1375 1418 1425 1426 1436 1437 1448 1452 2676 2888 2898 2912 2930 2934 2974 2998 3006 3014 3015 3016 3020", "poses_and_their_eV_above_it_on_the_structures_mesh": [["Ti to 3 Si and 2 Ti; O to 1 Ti (×2)", 0.0], ["Ti to 3 Si and 2 Ti; O to 1 Ti; C to 1 Ti (×2); H to 1 Ti", 0.05]], "structure_Å": "Ti1 0.00 0.00 1.51; C2 3.14 -0.93 3.41; H3 3.95 -1.07 2.67; H4 3.57 -1.06 4.42; H5 2.39 -1.72 3.25; C6 2.52 0.45 3.27; H7 1.73 0.57 4.04; C8 3.52 1.58 3.39; H9 3.99 1.56 4.39; H10 4.32 1.47 2.64; H11 3.04 2.55 3.25; O12 1.83 0.56 1.99; C13 -1.95 0.06 3.26; H14 -1.86 0.63 4.20; H15 -2.96 -0.37 3.18; H16 -1.92 0.83 2.43; C17 -0.86 -0.96 3.14; C18 -0.46 -1.78 4.33; H19 0.35 -2.47 4.08; H20 -0.12 -1.13 5.15; H21 -1.31 -2.38 4.71; O22 -1.03 -1.72 1.96; Si(s) 0.92 -1.02 -0.69; Si(s) -1.82 0.22 -0.58; Si(s) -0.24 2.12 0.02; Ti(s) 2.40 0.95 0.10; Ti(s) -1.23 -2.18 0.10"}, "run_times": ["a search for a fragment's poses with the learned potential PET-MAD (94 atoms): 1,064 s on 16 vCPUs (AMD EPYC).", "relaxations with a learned potential, and not DFT (94 atoms): 29 s on one shared H100.", "rev-vdW-DF2 relaxation of a slab, 6 runs (72 to 94 atoms): 31 to 421 s each on 16 vCPUs (AMD EPYC, Intel Xeon).", "rev-vdW-DF2 single point on a slab, with a search for lower electronic states, 3 runs (72 to 94 atoms): 14 to 344 s each on 16 vCPUs (AMD EPYC).", "r²SCAN+rVV10 single point on a slab, with a search for lower electronic states, 2 runs (72 to 94 atoms): 104 to 205 s each on 16 vCPUs (AMD EPYC, Intel Xeon).", "optB88-vdW single point on a slab, with a search for lower electronic states, 2 runs (72 to 94 atoms): 31 to 108 s each on 16 vCPUs (AMD EPYC, Intel Xeon).", "RPBE single point on a slab, with a search for lower electronic states, 2 runs (72 to 94 atoms): 36 to 40 s each on 16 vCPUs (AMD EPYC, Intel Xeon).", "rev-vdW-DF2 force constants of an adsorbate by finite differences in the DFT code, 4 runs (94 atoms): 304 to 862 s each on 16 vCPUs (AMD EPYC, Intel Xeon)."]}